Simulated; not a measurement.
{"formula": "V2WPt5", "space_group": "Pbam", "property": "relaxed structure and formation energy", "method": {"name": "r²SCAN", "program": "our DFT code", "known_error": "On magnetic metals in our tests, it missed measured formation enthalpies by 0.08 eV per atom and volumes by 2% on average. Its competing phases and elements may have used any of our builds. Put on one zero, their energies agreed within 0.13 meV per atom in nine of ten, but about one magnetic run in fifty ended in another state."}, "notes": ["A learned potential took the relaxation's first steps, and DFT finished it. No distortion of lower symmetry was looked for, except any that an order of spins or orbitals brings, so the crystal may be unstable against one.", "The values with spin–orbit coupling rest on a further run, with no atom moved and the spins started along c. All the others leave it out. In our tests on six compounds, our DFT code and VASP differed by 0.01 eV per atom on average in the coupling's effect on the formation energy.", "The hull is built from a list of measured and predicted phases of these elements, in the same method. Most of those were relaxed by a learned potential and then loosely by DFT, which in a few left the potential's cell as it was.", "In our tests the cohesive energies of 22 transition metals missed by 0.4 eV per atom on average, and a compound carries its elements' errors in proportion.", "The states at the Fermi level are averaged over about 0.1 eV.", "A label such as Pt1 counts that element's sites, in the structure's order.", "The formation energy is relative to bcc V, bcc W and fcc Pt.", "Our list of phases has no other structure of this formula, so none was compared.", "r²SCAN can give a metal moments that are too large, or that the real one lacks, and can choose the wrong order."], "structure": {"cell": {"a": 5.527, "b": 11.147, "c": 3.854}, "sites": [["V", "4g", 0.243, 0.1246, 0], ["W", "2b", 0, 0, 0.5], ["Pt", "2d", 0, 0.5, 0.5], ["Pt", "4g", 0.2505, 0.3802, 0], ["Pt", "4h", 0.0027, 0.7552, 0.5]], "relaxed_in": "r²SCAN", "before_relaxation": {"source": "a calculated one from the Alexandria database", "space_group": "Pbam", "cell": {"a": 5.561, "b": 11.176, "c": 3.865}, "sites": [["V", "4g", 0.2379, 0.1218, 0], ["W", "2b", 0, 0, 0.5], ["Pt", "2d", 0, 0.5, 0.5], ["Pt", "4g", 0.2498, 0.3792, 0], ["Pt", "4h", 0.0086, 0.7539, 0.5]]}}, "values": {"formation_energy_eV_per_atom": -0.458, "energy_above_hull_meV_per_atom": 72, "cohesive_energy_eV_per_atom": 6.17, "band_gap_eV": 0.0, "states_at_fermi_level_per_eV_per_atom": 0.84, "unenhanced_sommerfeld_coefficient_mJ_per_K2_per_mol_of_atoms": 1.98, "density_g_per_cm3": 17.64, "volume_Å3_per_atom": 14.84, "magnetic_order": "antiferromagnetic", "kind_of_order_is_decided_in_this_method": true, "net_moment_μB_per_formula_unit": 0.0, "formation_energy_with_spin_orbit_eV_per_atom": -0.444, "band_gap_with_spin_orbit_eV": 0.0, "states_at_fermi_level_with_spin_orbit_per_eV_per_atom": 0.86, "dimensions_of_bonding": 3, "is_polar": false, "nearest_neighbours_Å": {"V–Pt": 2.71, "Pt–Pt": 2.72, "W–Pt": 2.72}, "neighbours": {"V": "10 Pt at 2.71 to 2.85 Å and 2 W at 2.73 Å [cuboctahedron]", "W": "8 Pt (4 at 2.72, 2 at 2.73 and 2 at 2.76 Å) and 4 V at 2.73 Å [cuboctahedron]", "Pt1": "6 Pt (4 at 2.72 and 2 at 2.84 Å), 2 W at 2.76 Å and 4 V at 2.77 Å [cuboctahedron]", "Pt2": "2 W at 2.72 Å, 6 Pt (2 at 2.72, 2 at 2.74 and 2 at 2.82 Å) and 4 V (2 at 2.72, 1 at 2.81 and 1 at 2.85 Å) [cuboctahedron]", "Pt3": "4 V (2 at 2.71 and 2 at 2.79 Å), 1 W at 2.73 Å and 7 Pt at 2.74 to 2.84 Å [cuboctahedron]"}, "shortest_distances_of_other_pairs_Å": {"V–V": 3.85, "W–W": 3.85}, "lowest_mixture_of_other_formulas": [{"formula": "VPt2", "space_group": "Immm", "share_of_atoms": 0.375, "formation_energy_eV_per_atom": -0.615, "structure_is_from": "the Materials Project"}, {"formula": "WPt2", "space_group": "Immm", "share_of_atoms": 0.375, "formation_energy_eV_per_atom": -0.348, "structure_is_from": "the Materials Project"}, {"formula": "VPt", "space_group": "Pmma", "share_of_atoms": 0.25, "formation_energy_eV_per_atom": -0.678, "structure_is_from": "the Materials Project"}], "energy_above_that_mixture_meV_per_atom": 72}, "run_times": {"relaxation_and_ground_state": ["The learned potential PET-OMat, first guess at the structure, which DFT may not use (16 atoms): 13 s on 4 vCPUs (AMD EPYC).", "Our DFT code, r²SCAN single point (16 atoms, 40 k-points, spin-polarised): 94 s on 4 vCPUs (Intel Xeon).", "Our DFT code, r²SCAN single point (16 atoms, 180 k-points, spin-polarised, light settings): 46 s on 16 vCPUs (Intel Xeon).", "Our DFT code, r²SCAN relaxation, 4 runs (spin-polarised): from 34 s (32 atoms, 90 k-points, 4 steps) to 2.3 min (16 atoms, 180 k-points, 5 steps) on 16 vCPUs, summing to 5.2 min.", "Our DFT code, r²SCAN single point (16 atoms, 180 k-points, light settings): 34 s on 4 vCPUs (Intel Xeon).", "Our DFT code, r²SCAN single point, 19 runs (spin-polarised): from 10 s (16 atoms, 180 k-points, light settings) to 1.7 min (16 atoms, 420 k-points) on 16 vCPUs, summing to 14 min.", "Our DFT code, r²SCAN single point with band energies (32 atoms, 210 k-points, bands at 108 k-points, spin-polarised): 2.8 min on 16 vCPUs (Intel Xeon).", "Our DFT code, r²SCAN single point with density of states (32 atoms, 54 k-points, 432-point k-mesh for the density of states, spin-polarised): 85 s on 16 vCPUs (Intel Xeon).", "Our DFT code, r²SCAN+SOC single point with density of states (32 atoms, 54 k-points, 432-point k-mesh for the density of states): 5.3 min on 16 vCPUs (Intel Xeon).", "Together these used 8.0 vCPU-hours."]}}